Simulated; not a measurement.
{"subject": "Si₃Ge with P on 12.5% of the Ge sites (1.5×10²¹ cm⁻³)", "series": ["Dopants on 12.5% of the Ge sites of Si₃Ge (1.5×10²¹ cm⁻³)", "P on Ge in Si₃Ge"], "host": {"name": "Si₃Ge", "space_group": "P-4m2", "conventional_vectors_ang": {"a": [0.0, -3.886, 0.0], "b": [3.886, 0.0, 0.0], "c": [0.0, 0.0, 5.493]}, "about": "Its lattice was relaxed beforehand in our DFT code, with r²SCAN. It's an ordered model of an alloy whose real crystals are usually disordered.", "conduction_edge_at": "M", "valence_edge_at": "Γ"}, "cell": {"about": "One neutral dopant in a periodic cell with the undoped lattice, so the dopants form an ordered array, all of them substitutional, with no pairs, clusters or compensating defects. It doesn't show whether so much can be dissolved, or how much of it would be active in a real sample. In particular, one neutral dopant can't form a negative DX centre by taking another's electron.", "formula": "Ge7Si24P", "nearest_dopants_apart_ang": 9.5, "vectors_ang": [[0.0, 7.771, 5.493], [7.771, 0.0, -5.493], [0.0, 7.771, -5.493]]}, "structure": {"method": "r²SCAN in VASP 6.6.1 (our patched build), on a k-mesh of 3×3×3, through Γ, with our own optimiser. PBEsol first relaxed 6 starts with no symmetry in a cell of 64 atoms: the dopant on its site, with its neighbours moved out or in, with a bond broken in either of two ways, and shaken. r²SCAN then relaxed the lowest few there, each with the symmetry that it nearly had, and the best once more with no symmetry and a bond stretched. The lowest, and up to three others that might be lower at this concentration, were then relaxed in this cell. A form with less symmetry is taken only if it's lower by about 0.03 eV. In r²SCAN, a dopant whose valence differs from the replaced atom's began with a moment, and unless one is given lost it, or was lower without it. A hybrid's own relaxation, which wasn't run, might trap a carrier that this leaves free.", "site": "Ge site, beside 4 Si", "point_group": "-42m", "keeps_the_site's_symmetry": true, "dopant's_move_ang": 0.0, "bonds_ang": ["Si 2.351", "Si 2.351", "Si 2.351", "Si 2.351"], "the_replaced_atom's_bonds_ang": ["Si 2.396", "Si 2.396", "Si 2.396", "Si 2.396"], "atoms_near_the_dopant_ang": ["P 0.000 0.000 0.000", "Si 0.000 1.903 1.381", "Si -1.903 0.000 -1.381", "Si 1.903 0.000 -1.381", "Si 0.000 -1.903 1.381", "Ge 0.000 3.868 -0.015", "Ge 3.868 0.000 0.015", "Ge 0.000 -3.868 -0.015", "Ge -3.868 0.000 0.015", "Si 1.948 1.924 2.735", "Si -1.924 -1.948 -2.735", "Si 1.924 -1.948 -2.735", "Si -1.924 1.948 -2.735", "Si 1.924 1.948 -2.735", "Si -1.948 -1.924 2.735", "Si 1.948 -1.924 2.735", "Si -1.948 1.924 2.735"]}, "lattice_strain": {"method": "r²SCAN in VASP 6.6.1 (our patched build): the doped cell's stress, less the undoped cell's and corrected for the plane waves' cutoff and the forces left on its atoms, over the host's stiffness. This is the strain that would free the cell, to first order, averaged over the dopant's orientations. It includes the free carriers' own effect. The bands below are at the undoped lattice, and the gap's further change is the undoped host's under this strain, in r²SCAN.", "known_error": "Against measured lattices, for 17 dopants in Si, Ge, diamond, GaAs, GaSb and two oxides, the median error in the strain over the dopants' density was 0.25 Å³, or 9%, with every sign right, which passed our check. In those oxides, Nb's in SrTiO₃ was 1% too large, and Sn's in In₂O₃ 37% too small. It has no layered host. ", "mean_linear_strain_percent": -0.384, "by_axis_percent": {"across c": -0.426, "along c": -0.3}, "linear_strain_over_the_dopants'_density_ang3": -2.55, "gap's_further_change_eV": -0.03}, "bands": {"method": "Each method is a self-consistent run in VASP 6.6.1 (our patched build) on the structure above, with a Gaussian smearing of 0.08 eV and no spin–orbit coupling. Our own script unfolds its orbitals by projecting them on the host's Bloch states. A doped cell's band edge is where most of the weight of the host's edge state has gone, so the dopant's own states may lie in the gap beyond it. Where the dopant splits degenerate states, an edge or valley is the mean of those that fold onto one k-point of the cell. Changes are from the same cell with no dopant, and an edge's own shift is against the mean potential at the cores of the host's atoms beyond the dopant's neighbours. A share on an atom is that of the weight within all the atoms' spheres. Carriers count as free where over half of their orbital (or 35%, if that gives a whole number of them) lies on the host's few states nearest the edge, or nearly all on its nearest dozen, and the edge itself holds some. Two filled orbitals that share one such state evenly count as one. The plane waves reach 330 eV, with the PAW files Ge_GW, P_GW and Si_GW. The undoped host's Fermi surface for that many carriers comes from fine k-meshes of its primitive cell, in the same method, at 0 K, and gives the rigid bands' values. The unfolded band's shift and slope at 4 pairs of k-points then give the values with the dopant, and those with the same carriers in a uniform background in its place. Those points lie away from the array's Bragg planes, on HSE06's surface for the nearest of 0.5, 1, 2 or 3 carriers in the cell. An ordered array also slows an orbital just by mixing in the host's states that it folds nearby, as a random alloy wouldn't. So the slope is divided by that which the same mixture of up to 14 of the nearest would have in the rigid bands. The Fermi level and the edges keep the array's repulsion between those states, except among nearly level ones, whose mean is taken. The optical mass is ne²/ε₀ωp², with ωp unscreened, so a measured plasma edge lies lower by about √ε∞. It has no enhancement by phonons. None of these functionals has the carriers' dynamical screening, which narrows a real doped crystal's gap, and only the hybrid has part of their exchange. The array folds host states near the conduction edge onto each other, and the dopant's self-consistent potential mixes them. The scattering potential is the root-mean-square matrix element between those that first become nearly level, about 0.20 eV from the edge and 1.14 Å⁻¹ apart, times the cell's volume. Where a second band is nearly level at the same wavevector, the mean includes the element with it too, which may be zero by symmetry. In the Born approximation the rate of scattering between them goes as its square. It isn't a mobility, and says nothing of scattering between other states. It's left out where the dopant mixes them strongly with further levels.", "known_error": "The masses missed our check against measured plasma energies: for 10 pairs of host and dopant, HSE06's median error was 32%, and the meta-GGAs' 19 to 34%. In HSE06, Mo in In₂O₃ got no mass, and counts as a miss. P in Ge was within 1%, Sn in In₂O₃ about 10% too light, C in GaAs 45% too heavy, and Nb in SrTiO₃ 65% too light. Two labs' masses for Al in ZnO themselves differ by a factor of 1.8. The rise of the absorption edge, or of the Fermi level over the valence edge, missed our check: for 10 donors in oxides and GaN, HSE06's was always above the measured one, by a median of 0.24 eV, or 82%, and the meta-GGAs' by 0.23 to 0.29 eV. It had the right order in 39 of the 41 pairs of one lab's samples that differ by over 0.05 eV. The gap's narrowing by carriers missed our check: for Si in β-Ga₂O₃ and Zn in GaAs, HSE06 gave only about 12% of that inferred from measurements, and the meta-GGAs about 5%. In our tests on F in ZnO and Al in Si, a cutoff of 620 eV with finer grids moved the meta-GGAs' change of gap, Fermi level and mass by at most 1%. For Al in 54 atoms of Si, a finer k-mesh moved HSE06's by 3%, 1% and under 1%. The array's shape matters. For 147 dopants in two shapes of cell, scaled to one concentration, r²SCAN's change of gap differed by a median of 0.012 eV (28% of it), and for one in ten by over 0.04 eV, or more than its own size. Between two shapes of cell, for 120 donors and acceptors in r²SCAN, the dopant's effect on the Fermi level differed by a median of 0.006 eV (2% of its depth), and for one in ten by over 0.04 eV (9%). Its effect on the mass differed by under 4% of the mass for nine in ten. ", "HSE06, a screened hybrid": {"k_mesh": "2×2×2, shifted off Γ", "spin": "It was run without spin.", "outcome": "Each dopant gives 1 free electron to the host's conduction band, or 1.5×10²¹ cm⁻³.", "undoped_gap_eV": 0.905, "gap_change_eV": -0.073, "conduction_edge": {"shift_eV": -0.187, "weight_kept_percent": 96, "on_the_dopant_percent": 8.6}, "valence_edge": {"shift_eV": -0.115, "weight_kept_percent": 96, "on_the_dopant_percent": 2.4}, "next_valleys": [{"band": "conduction", "at": "0.33 of the way from Γ to Z", "from_the_edge_when_undoped_eV": 0.18, "change_eV": 0.06}], "free_electrons": {"with_the_dopant": {"fermi_level_above_the_conduction_edge_eV": 0.56, "fermi_level_above_the_valence_edge_eV": 1.392, "optical_mass_in_electron_masses": 0.443, "unscreened_plasma_energy_eV": 2.17}, "undoped_in_a_uniform_background": {"gap_change_eV": -0.058, "fermi_level_above_the_conduction_edge_eV": 0.549, "optical_mass_in_electron_masses": 0.437, "unscreened_plasma_energy_eV": 2.18}, "undoped_with_rigid_bands": {"fermi_level_above_the_conduction_edge_eV": 0.54, "optical_mass_in_electron_masses": 0.445, "optical_mass_by_axis": {"across c": 0.434, "along c": 0.469}, "unscreened_plasma_energy_eV": 2.16, "states_at_the_fermi_level_per_eV_cm3": 6.8e+21}}, "band_at_the_fermi_surface": {"slope_over_the_undoped_band's": 1.0, "at_each_pair_of_k_points": [1.07, 0.99, 0.99, 0.99], "with_only_the_seven_nearest_put_down_to_the_array": 1.0, "with_the_array's_own_slowing": 0.98, "weight_kept_percent": 95, "on_the_dopant_percent": 7.7, "mostly_in_its_shell": "s", "on_the_replaced_atom_when_undoped_percent": 4.4}, "scattering_potential_for_electrons_eV_ang3": 27.0}, "r²SCAN, a meta-GGA": {"k_mesh": "6×6×6, shifted off Γ", "spin": "It was run without spin.", "outcome": "Each dopant gives 1 free electron to the host's conduction band, or 1.5×10²¹ cm⁻³.", "undoped_gap_eV": 0.553, "gap_change_eV": -0.019, "conduction_edge": {"shift_eV": -0.136, "weight_kept_percent": 96, "on_the_dopant_percent": 8.5}, "valence_edge": {"shift_eV": -0.116, "weight_kept_percent": 96, "on_the_dopant_percent": 2.4}, "next_valleys": [{"band": "conduction", "at": "0.33 of the way from Γ to Z", "from_the_edge_when_undoped_eV": 0.189, "change_eV": 0.032}], "free_electrons": {"with_the_dopant": {"fermi_level_above_the_conduction_edge_eV": 0.536, "fermi_level_above_the_valence_edge_eV": 1.07, "optical_mass_in_electron_masses": 0.468, "unscreened_plasma_energy_eV": 2.11}, "undoped_in_a_uniform_background": {"gap_change_eV": -0.006, "fermi_level_above_the_conduction_edge_eV": 0.534, "optical_mass_in_electron_masses": 0.459, "unscreened_plasma_energy_eV": 2.13}, "undoped_with_rigid_bands": {"fermi_level_above_the_conduction_edge_eV": 0.539, "optical_mass_in_electron_masses": 0.459, "optical_mass_by_axis": {"across c": 0.445, "along c": 0.491}, "unscreened_plasma_energy_eV": 2.13, "states_at_the_fermi_level_per_eV_cm3": 7e+21}, "rigid_bands'_change_with_spin_orbit_coupling": {"fermi_level's_depth_eV": 0.0, "optical_mass_percent": 0}}, "band_at_the_fermi_surface": {"slope_over_the_undoped_band's": 0.98, "at_each_pair_of_k_points": [1.01, 0.97, 0.98, 0.98], "with_only_the_seven_nearest_put_down_to_the_array": 0.97, "with_the_array's_own_slowing": 0.95, "weight_kept_percent": 94, "on_the_dopant_percent": 7.9, "mostly_in_its_shell": "s", "on_the_replaced_atom_when_undoped_percent": 4.4}, "scattering_potential_for_electrons_eV_ang3": 25.0}, "TASK, a meta-GGA made for band gaps": {"k_mesh": "6×6×6, shifted off Γ", "spin": "It was run without spin.", "outcome": "Each dopant gives 1 free electron to the host's conduction band, or 1.5×10²¹ cm⁻³.", "undoped_gap_eV": 0.756, "gap_change_eV": -0.047, "conduction_edge": {"shift_eV": -0.174, "weight_kept_percent": 97, "on_the_dopant_percent": 7.8}, "valence_edge": {"shift_eV": -0.127, "weight_kept_percent": 96, "on_the_dopant_percent": 2.5}, "next_valleys": [{"band": "conduction", "at": "0.33 of the way from Γ to Z", "from_the_edge_when_undoped_eV": 0.254, "change_eV": 0.048}], "free_electrons": {"with_the_dopant": {"fermi_level_above_the_conduction_edge_eV": 0.612, "fermi_level_above_the_valence_edge_eV": 1.322, "optical_mass_in_electron_masses": 0.459, "unscreened_plasma_energy_eV": 2.13}, "undoped_in_a_uniform_background": {"gap_change_eV": -0.044, "fermi_level_above_the_conduction_edge_eV": 0.622, "optical_mass_in_electron_masses": 0.449, "unscreened_plasma_energy_eV": 2.15}, "undoped_with_rigid_bands": {"fermi_level_above_the_conduction_edge_eV": 0.611, "optical_mass_in_electron_masses": 0.452, "optical_mass_by_axis": {"across c": 0.436, "along c": 0.487}, "unscreened_plasma_energy_eV": 2.14, "states_at_the_fermi_level_per_eV_cm3": 6.1e+21}}, "band_at_the_fermi_surface": {"slope_over_the_undoped_band's": 0.98, "at_each_pair_of_k_points": [0.99, 0.98, 0.98, 0.98], "with_only_the_seven_nearest_put_down_to_the_array": 0.98, "with_the_array's_own_slowing": 0.96, "weight_kept_percent": 94, "on_the_dopant_percent": 8.1, "mostly_in_its_shell": "s", "on_the_replaced_atom_when_undoped_percent": 4.5}, "scattering_potential_for_electrons_eV_ang3": 22.0}, "LAK, a meta-GGA made for gaps and bonding": {"k_mesh": "6×6×6, shifted off Γ", "spin": "It was run without spin.", "outcome": "Each dopant gives 1 free electron to the host's conduction band, or 1.5×10²¹ cm⁻³.", "undoped_gap_eV": 0.929, "gap_change_eV": -0.024, "conduction_edge": {"shift_eV": -0.144, "weight_kept_percent": 96, "on_the_dopant_percent": 8.7}, "valence_edge": {"shift_eV": -0.119, "weight_kept_percent": 96, "on_the_dopant_percent": 2.2}, "next_valleys": [{"band": "conduction", "at": "0.33 of the way from Γ to Z", "from_the_edge_when_undoped_eV": 0.156, "change_eV": 0.039}], "free_electrons": {"with_the_dopant": {"fermi_level_above_the_conduction_edge_eV": 0.494, "fermi_level_above_the_valence_edge_eV": 1.399, "optical_mass_in_electron_masses": 0.482, "unscreened_plasma_energy_eV": 2.08}, "undoped_in_a_uniform_background": {"gap_change_eV": 0.001, "fermi_level_above_the_conduction_edge_eV": 0.492, "optical_mass_in_electron_masses": 0.472, "unscreened_plasma_energy_eV": 2.1}, "undoped_with_rigid_bands": {"fermi_level_above_the_conduction_edge_eV": 0.499, "optical_mass_in_electron_masses": 0.472, "optical_mass_by_axis": {"across c": 0.455, "along c": 0.507}, "unscreened_plasma_energy_eV": 2.1, "states_at_the_fermi_level_per_eV_cm3": 7.3e+21}}, "band_at_the_fermi_surface": {"slope_over_the_undoped_band's": 0.98, "at_each_pair_of_k_points": [1.01, 0.97, 0.98, 0.98], "with_only_the_seven_nearest_put_down_to_the_array": 0.97, "with_the_array's_own_slowing": 0.95, "weight_kept_percent": 94, "on_the_dopant_percent": 8.4, "mostly_in_its_shell": "s", "on_the_replaced_atom_when_undoped_percent": 4.4}, "scattering_potential_for_electrons_eV_ang3": 26.0}, "agreement": "The methods agree on the number of free carriers. At the undoped lattice the gap narrows in HSE06, r²SCAN, TASK and LAK. Against the rigid bands', the optical mass changes by no more than 8% in HSE06, r²SCAN, TASK and LAK."}, "run_times": ["PBEsol relaxation of a doped cell in VASP, 6 runs (64 atoms): 176 to 500 s each on 8 vCPUs (AMD EPYC, Intel Xeon).", "r²SCAN relaxation of a doped cell in VASP (64 atoms): 601 s on 16 vCPUs (AMD EPYC).", "r²SCAN relaxation of a doped cell in VASP (64 atoms): 1,093 s on 32 vCPUs (AMD EPYC).", "r²SCAN relaxation of a doped cell in VASP (32 atoms): 275 s on 8 vCPUs (Intel Xeon).", "r²SCAN bands of the doped cell in VASP (32 atoms): 373 s on 16 vCPUs (AMD EPYC).", "r²SCAN stress of the doped cell in VASP (32 atoms): 509 s on 8 vCPUs (AMD EPYC).", "r²SCAN stress of the undoped cell in VASP (32 atoms): 697 s on 8 vCPUs (AMD EPYC).", "r²SCAN bands of the undoped cell in VASP (32 atoms): 266 s on 16 vCPUs (AMD EPYC).", "r²SCAN bands of the undoped cell with carriers in a uniform background in VASP (32 atoms): 327 s on 16 vCPUs (AMD EPYC).", "TASK bands of the doped cell in VASP (32 atoms): 250 s on 16 vCPUs (AMD EPYC).", "TASK bands of the undoped cell in VASP (32 atoms): 283 s on 16 vCPUs (Intel Xeon).", "TASK bands of the undoped cell with carriers in a uniform background in VASP (32 atoms): 297 s on 16 vCPUs (AMD EPYC).", "LAK bands of the doped cell in VASP (32 atoms): 316 s on 16 vCPUs (Intel Xeon).", "LAK bands of the undoped cell in VASP (32 atoms): 211 s on 16 vCPUs (Intel Xeon).", "LAK bands of the undoped cell with carriers in a uniform background in VASP (32 atoms): 517 s on 16 vCPUs (Intel Xeon).", "HSE06 bands of the doped cell in VASP (32 atoms): 502 s on 16 vCPUs (Intel Xeon).", "HSE06 bands of the undoped cell in VASP (32 atoms): 631 s on 16 vCPUs (AMD EPYC).", "HSE06 bands of the undoped cell with carriers in a uniform background in VASP (32 atoms): 541 s on 16 vCPUs (Intel Xeon)."]}